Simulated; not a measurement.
{"material": "amorphous SiO₂/largely crystalline HfO₂ with an oxide layer of 75% Mo and 25% Ba", "family": "dipole layers between amorphous silica and largely crystalline hafnia", "design": {"dopant": "Mo", "codopant": "Ba", "share": 25}, "added_cations_1e14_per_cm2": {"Ba": 1.81, "Mo": 5.44}, "method": "Learned potentials made this structure. NEP89 quenched the two films, and PET-MAD relaxed them, and then, with every mass set to 25 u, melted the middle of the stack at 5000 K, held it at 3200 K for 4.5 ps, cooled it to 1400 K in 9 ps and then to 100 K, and relaxed it. r²SCAN at 500 eV (PAW, Γ point, dipole correction) then relaxed it for up to 12 steps, towards 0.12 eV/Å. Atoms tagged 0 stayed where the potentials put them, and those tagged 2 moved as one body. The undoped stacks' and crystalline oxides' values were calculated beforehand in the DFT code, with the same PAW files. A threshold shift is the vacuum step of a blank, which is the same stack with a layer of HfO₂, less this stack's.", "check_against_measurements": "This method missed its check: for six elements, differences between mean shifts were 0.32 V off, where 0.25 was allowed and predicting no change gives 0.44. That supports a large change's direction, and not its size. The other quantities are unchecked. No measured shift was compared for Ba. No measured shift was compared for Mo.", "limits": "There is no silicon channel, gate metal or fixed charge, and the layer was put at the interface by hand. The potentials have no explicit long-range electrostatics. PET-MAD's energies favour large dipoles more than r²SCAN's do, so it probably exaggerates differences between layers. The slab's free faces can set its gap. The melt's height is fixed by an assumed volume for each oxide, which the added thickness mostly repeats.", "note": "This is one small glass. Its step scatters from glass to glass by 0.6 to 1.2 V, depending on the layer, so only the mean of many is a prediction. A state's shares are as the DFT code divides it among the atoms, and another division would give other shares.", "zero_of_the_shifts": "The blank only adds HfO₂ to HfO₂, which should shift nothing, yet its vacuum step lies 0.26 ± 0.05 V from that of the stack with no layer, for an unknown cause. So the zero of these shifts is unsure by about that much, and those from the blank were mostly more negative than the measured ones.", "threshold_shift_of_all_cells_V": {"mean": -0.727, "standard_error": 0.089, "cells": 125, "mean_from_the_stack_with_no_layer": -0.458}, "r2SCAN": {"vacuum_step_hafnia_less_silica_eV": 2.224, "slab_gap_eV": 1.498, "highest_filled_state_shares": {"O": 0.95, "Si": 0.0, "Hf": 0.05, "Mo": 0.0, "Ba": 0.0}, "lowest_empty_state_shares": {"O": 0.39, "Si": 0.02, "Hf": 0.02, "Mo": 0.57, "Ba": 0.01}, "threshold_shift_V": -3.24, "largest_force_left_eV_per_angstrom": 0.634, "dopants": {"Ba": {"effective_coordination_number": 6.02, "oxygen_bond_angstrom": 2.701, "share_of_its_oxygens_on_Si": 0.33, "share_of_its_oxygens_on_Hf": 0.4}, "Mo": {"effective_coordination_number": 4.05, "oxygen_bond_angstrom": 1.802, "share_of_its_oxygens_on_Si": 0.07, "share_of_its_oxygens_on_Hf": 0.63}}, "Si_O_Si_bridges": 46, "oxygens_on_one_Si": 4, "O_O_bonds": 0}, "structure_from_the_learned_potentials": {"cell_angstrom": [10.5, 10.5, 31.0], "elements": "O Si O O O Si Si Si Si O O Si O O O O Si O O O O O O Si O Si O O O O O Si O O O O Si O O Si O O Si O Si Si O O O Si Si Si Si O Si Si O Si O O O Si Si O O O O O O O O O O Hf O O O Hf Hf Hf O O O Hf O O O O Hf Hf Hf Hf O Hf Hf O O O O O Hf Hf O O O Hf Hf Hf O O O O O O O Hf O O O O O O O Hf O O Hf Hf Hf O O Hf O O O O Hf O O O O O O Hf O O Mo Mo O O O O Ba O O O O Mo O O O Mo O O Ba O O O Mo O Mo O", "tags": "1001110111111100000110001101011101111010101110000101000111010000011100012222111221212111111121221122212122212222111211122112121221112211221122121111111111111111111111111111", "positions_angstrom": [[4.781, 10.127, 12.6], [4.524, 10.298, 6.09], [1.972, 4.996, 6.636], [3.437, 10.433, 10.232], [1.651, 4.418, 10.918], [4.142, 2.647, 12.156], [3.104, 3.962, 7.206], [8.675, 5.751, 11.789], [6.428, 7.918, 10.33], [0.734, 8.017, 10.875], [7.784, 6.555, 12.874], [0.667, 8.863, 12.274], [2.984, 1.495, 12.295], [7.613, 4.695, 11.094], [4.598, 0.019, 7.728], [3.506, 0.895, 5.427], [0.924, 6.164, 7.101], [7.426, 4.479, 6.483], [9.435, 8.549, 8.8], [10.074, 5.276, 12.473], [7.775, 8.707, 10.783], [1.912, 10.171, 7.032], [0.801, 6.593, 8.67], [9.848, 1.529, 6.434], [0.577, 8.206, 13.744], [6.267, 7.156, 13.17], [3.828, 8.836, 5.866], [7.39, 0.216, 12.39], [4.62, 3.964, 6.539], [3.87, 3.905, 13.102], [3.979, 5.63, 11.111], [10.306, 7.431, 9.672], [3.237, 8.404, 8.384], [5.594, 2.044, 12.408], [5.068, 6.117, 13.579], [3.368, 8.149, 14.513], [3.386, 10.466, 11.888], [7.57, 10.186, 7.683], [1.956, 9.237, 16.564], [2.565, 8.672, 6.91], [9.869, 9.823, 12.082], [9.697, 3.078, 6.841], [6.009, 0.627, 13.121], [5.7, 7.601, 11.716], [3.845, 5.494, 12.763], [2.15, 1.126, 6.31], [9.974, 0.565, 7.747], [9.91, 5.659, 6.717], [6.497, 2.114, 7.07], [3.21, 4.489, 10.265], [7.138, 0.727, 6.5], [8.416, 10.047, 11.4], [8.919, 4.444, 7.189], [8.658, 4.427, 8.808], [4.135, 9.626, 9.013], [7.266, 5.012, 9.523], [5.499, 8.943, 9.526], [1.142, 4.848, 12.488], [6.092, 4.233, 8.685], [2.061, 9.671, 12.279], [2.488, 2.455, 7.206], [8.942, 10.105, 8.566], [6.124, 3.7, 7.142], [1.508, 7.546, 6.427], [8.492, 1.073, 5.655], [6.792, 6.589, 9.451], [8.809, 0.379, 10.009], [9.242, 6.518, 10.46], [3.309, 4.565, 8.671], [6.03, 0.002, 5.554], [0.724, 1.404, 5.577], [3.908, 3.067, 10.597], [3.625, 2.678, 23.755], [5.375, 3.794, 24.036], [0.128, 5.205, 23.555], [5.368, 5.165, 25.505], [10.054, 5.709, 17.765], [7.205, 8.628, 20.909], [7.192, 4.921, 21.219], [7.128, 1.212, 25.146], [7.125, 10.455, 23.564], [1.89, 4.023, 21.802], [1.874, 10.415, 25.518], [3.769, 4.529, 21.12], [7.122, 7.929, 23.747], [0.438, 9.041, 19.736], [1.723, 9.092, 21.945], [3.863, 5.753, 17.431], [1.488, 5.324, 17.632], [4.76, 0.366, 20.758], [0.009, 4.919, 21.427], [3.496, 2.819, 17.388], [3.613, 5.205, 23.555], [9.965, 7.171, 19.265], [8.878, 3.793, 24.039], [8.872, 5.168, 25.506], [1.585, 7.074, 18.59], [5.462, 4.058, 21.948], [8.88, 10.416, 25.516], [5.375, 10.416, 25.519], [5.372, 9.046, 24.046], [2.294, 8.084, 20.247], [3.622, 10.454, 23.562], [0.94, 1.412, 21.167], [0.127, 2.678, 23.757], [3.618, 6.456, 25.14], [1.875, 3.796, 24.043], [0.044, 10.08, 21.383], [0.127, 10.456, 23.558], [0.121, 7.93, 23.75], [5.379, 2.358, 25.566], [1.867, 7.609, 25.57], [8.962, 5.734, 20.304], [8.84, 3.932, 22.0], [3.512, 2.305, 20.774], [3.626, 1.209, 25.146], [8.108, 8.841, 16.404], [4.71, 1.062, 18.587], [7.423, 1.387, 17.848], [1.878, 2.358, 25.573], [5.373, 7.606, 25.568], [3.94, 8.163, 18.734], [5.313, 9.44, 16.773], [7.12, 6.459, 25.135], [8.334, 8.223, 19.322], [7.118, 5.204, 23.551], [5.81, 1.094, 16.614], [8.873, 9.046, 24.042], [0.127, 1.207, 25.146], [5.374, 3.048, 16.73], [5.359, 9.281, 21.813], [3.524, 10.04, 17.852], [7.129, 2.679, 23.752], [8.868, 7.608, 25.567], [3.639, 6.451, 20.483], [0.451, 3.706, 19.716], [1.871, 9.046, 24.043], [3.62, 7.929, 23.756], [3.082, 10.044, 19.883], [6.487, 10.203, 19.757], [1.872, 5.166, 25.517], [8.876, 2.359, 25.573], [8.977, 0.894, 20.357], [0.121, 6.46, 25.14], [6.974, 6.412, 15.765], [6.349, 8.374, 14.227], [6.634, 8.092, 16.134], [10.234, 2.434, 14.001], [2.263, 5.922, 13.005], [2.868, 4.06, 19.102], [8.896, 9.064, 21.919], [6.222, 0.81, 14.676], [7.811, 4.329, 17.202], [6.586, 6.784, 21.087], [1.182, 3.538, 13.421], [1.603, 6.491, 15.874], [2.066, 3.76, 16.502], [7.468, 1.521, 19.725], [9.553, 2.138, 12.377], [0.34, 0.974, 14.615], [0.75, 6.685, 20.916], [4.768, 6.455, 18.731], [3.683, 1.034, 16.376], [6.254, 1.739, 21.067], [0.635, 1.826, 10.517], [6.201, 7.178, 17.968], [9.102, 3.167, 15.102], [2.004, 1.584, 18.504], [1.785, 2.467, 20.04], [7.63, 3.334, 19.666], [1.837, 8.095, 15.205], [5.481, 4.966, 19.562]]}, "structure_after_r2SCAN": {"cell_angstrom": [10.5, 10.5, 31.0], "elements": "O Si O O O Si Si Si Si O O Si O O O O Si O O O O O O Si O Si O O O O O Si O O O O Si O O Si O O Si O Si Si O O O Si Si Si Si O Si Si O Si O O O Si Si O O O O O O O O O O Hf O O O Hf Hf Hf O O O Hf O O O O Hf Hf Hf Hf O Hf Hf O O O O O Hf Hf O O O Hf Hf Hf O O O O O O O Hf O O O O O O O Hf O O Hf Hf Hf O O Hf O O O O Hf O O O O O O Hf O O Mo Mo O O O O Ba O O O O Mo O O O Mo O O Ba O O O Mo O Mo O", "tags": "1001110111111100000110001101011101111010101110000101000111010000011100012222111221212111111121221122212122212222111211122112121221112211221122121111111111111111111111111111", "positions_angstrom": [[4.774, 9.975, 12.494], [4.524, 10.298, 6.09], [1.972, 4.996, 6.636], [3.378, 10.352, 10.232], [1.635, 4.346, 10.902], [4.15, 2.523, 12.099], [3.104, 3.962, 7.206], [8.71, 5.703, 11.792], [6.404, 7.866, 10.321], [0.772, 8.061, 10.785], [7.8, 6.5, 12.861], [0.649, 8.77, 12.245], [3.007, 1.38, 12.317], [7.639, 4.656, 11.079], [4.598, 0.019, 7.728], [3.506, 0.895, 5.427], [0.924, 6.164, 7.101], [7.426, 4.479, 6.483], [9.435, 8.549, 8.8], [10.086, 5.173, 12.442], [7.781, 8.602, 10.761], [1.912, 10.171, 7.032], [0.801, 6.593, 8.67], [9.848, 1.529, 6.434], [0.414, 7.9, 13.556], [6.259, 7.03, 13.156], [3.828, 8.836, 5.866], [7.389, 0.11, 12.339], [4.62, 3.964, 6.539], [3.919, 3.753, 13.082], [3.977, 5.512, 11.118], [10.306, 7.426, 9.659], [3.237, 8.404, 8.384], [5.607, 1.904, 12.278], [5.111, 5.936, 13.535], [3.068, 7.477, 14.835], [3.347, 10.352, 11.884], [7.57, 10.186, 7.683], [1.274, 8.665, 16.442], [2.565, 8.672, 6.91], [9.867, 9.776, 12.069], [9.697, 3.078, 6.841], [5.981, 0.488, 13.013], [5.701, 7.501, 11.7], [3.852, 5.34, 12.764], [2.15, 1.126, 6.31], [9.974, 0.565, 7.747], [9.91, 5.659, 6.717], [6.497, 2.114, 7.07], [3.175, 4.399, 10.26], [7.138, 0.727, 6.5], [8.41, 9.932, 11.372], [8.919, 4.444, 7.189], [8.658, 4.427, 8.808], [4.135, 9.626, 9.013], [7.27, 4.997, 9.524], [5.496, 8.923, 9.531], [1.14, 4.683, 12.517], [6.092, 4.233, 8.685], [2.036, 9.577, 12.373], [2.488, 2.455, 7.206], [8.942, 10.105, 8.566], [6.124, 3.7, 7.142], [1.508, 7.546, 6.427], [8.492, 1.073, 5.655], [6.793, 6.562, 9.422], [8.777, 0.329, 10.024], [9.276, 6.498, 10.47], [3.309, 4.565, 8.671], [6.03, 0.002, 5.554], [0.724, 1.404, 5.577], [3.885, 2.972, 10.557], [2.95, 1.952, 23.274], [4.7, 3.069, 23.556], [-0.547, 4.479, 23.074], [4.693, 4.44, 25.025], [9.185, 5.277, 17.32], [6.447, 7.976, 20.53], [6.496, 4.294, 20.891], [6.453, 0.486, 24.665], [6.45, 9.729, 23.083], [1.152, 3.382, 21.282], [1.199, 9.69, 25.037], [3.063, 3.918, 20.665], [6.447, 7.203, 23.266], [-0.278, 8.421, 19.241], [1.048, 8.474, 21.45], [3.12, 4.993, 16.887], [0.512, 4.541, 17.307], [3.893, -0.358, 20.666], [-0.684, 4.316, 20.943], [2.938, 2.248, 16.988], [2.938, 4.48, 23.074], [9.152, 6.607, 18.865], [8.203, 3.068, 23.559], [8.196, 4.442, 25.026], [0.828, 6.196, 18.241], [4.744, 3.397, 21.47], [8.205, 9.69, 25.035], [4.7, 9.69, 25.039], [4.697, 8.32, 23.566], [1.541, 7.431, 19.759], [2.947, 9.728, 23.082], [0.034, 0.817, 20.522], [-0.548, 1.953, 23.276], [2.943, 5.731, 24.659], [1.2, 3.07, 23.562], [-0.674, 9.429, 20.94], [-0.548, 9.73, 23.078], [-0.554, 7.204, 23.269], [4.704, 1.633, 25.085], [1.192, 6.883, 25.089], [8.199, 5.096, 19.838], [8.199, 3.284, 21.528], [2.668, 1.612, 20.399], [2.951, 0.483, 24.665], [7.803, 8.709, 16.436], [4.005, 0.678, 18.226], [6.776, 0.788, 17.705], [1.203, 1.632, 25.092], [4.698, 6.88, 25.087], [3.084, 7.474, 18.124], [4.952, 8.996, 16.637], [6.445, 5.733, 24.655], [7.451, 7.588, 18.835], [6.443, 4.479, 23.07], [5.306, 0.589, 16.384], [8.198, 8.321, 23.562], [-0.548, 0.482, 24.666], [4.781, 2.54, 16.384], [4.593, 8.465, 21.449], [3.029, 9.488, 17.479], [6.454, 1.954, 23.272], [8.193, 6.883, 25.086], [2.884, 5.827, 20.011], [-0.192, 3.27, 19.061], [1.196, 8.321, 23.562], [2.946, 7.204, 23.275], [2.465, 9.383, 19.449], [5.557, 9.566, 19.46], [1.197, 4.441, 25.036], [8.201, 1.633, 25.092], [8.033, 0.188, 20.244], [-0.554, 5.735, 24.659], [7.124, 6.202, 15.649], [6.204, 8.193, 14.253], [6.461, 7.745, 16.148], [10.428, 2.291, 14.732], [2.274, 5.749, 13.026], [2.224, 3.368, 18.642], [8.25, 8.267, 21.419], [6.12, 0.61, 14.563], [7.065, 3.818, 17.136], [5.865, 6.136, 20.662], [1.145, 3.305, 13.289], [0.843, 5.892, 15.573], [1.377, 3.085, 15.926], [6.568, 0.85, 19.578], [9.466, 2.171, 13.194], [0.418, 0.691, 14.936], [-0.05, 6.134, 20.532], [3.946, 5.781, 18.188], [3.189, 0.436, 15.96], [5.353, 1.019, 20.915], [0.393, 1.81, 11.328], [5.41, 6.473, 17.459], [9.214, 2.763, 15.914], [1.332, 0.985, 18.008], [1.066, 1.854, 19.533], [6.729, 2.661, 19.488], [1.413, 7.493, 15.142], [4.672, 4.355, 19.082]]}, "run_times": ["melt and quench of 2 cells with the learned potential PET-MAD, 64 runs (172 atoms): 2,215 to 5,011 s each on 4 vCPUs (AMD EPYC, Intel Xeon).", "r²SCAN relaxation, 128 runs (172 atoms): 112 to 2,247 s each on 16 vCPUs (AMD EPYC, Intel Xeon).", "HSE06 single point, 4 runs (172 atoms): 556 to 752 s each on 16 vCPUs (AMD EPYC, Intel Xeon)."]}